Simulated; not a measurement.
{"formula": "Th7Ir3", "space_group": "P6_3mc", "property": "Bader charges", "method": {"name": "r²SCAN, with Bader's analysis of the density", "program": "our DFT code", "known_error": "In our tests on over 100 crystals, our DFT code's and VASP's mean charges of an element differed by 0.01 e in the median, and by about 0.3 e at most, in perchlorates, where our DFT code's match a calculation with all the electrons."}, "notes": ["Sites are numbered by element in the order of the structure's list, and are given only where an element's atoms differ by 0.05 e or more.", "A Bader charge is not an oxidation state: in a salt it's usually smaller, and in an alloy it also counts how the atoms share the space.", "Our own script averages the atoms' charges, and gives any maximum of the density on a bond between two like atoms of a non-metal or metalloid to those atoms.", "Electrons between the atoms, as in an electride, count as an atom's unless the density has a maximum there.", "The values leave out spin–orbit coupling."], "structure": {"cell": {"a": 10.056, "c": 6.332}, "sites": [["Th", "2b", "1/3", "2/3", 0], ["Th", "6c", 0.1279, 0.8721, 0.1917], ["Th", "6c", 0.4577, 0.5423, 0.4896], ["Ir", "6c", 0.1872, 0.8128, 0.7468]], "relaxed_in": "r²SCAN", "starting_structure": "a calculated one from the Materials Project"}, "values": {"mean_charges_e": {"Th": 0.97, "Ir": -2.27}, "charges_of_unlike_sites_e": {"Th1": 1.02, "Th2": 1.12, "Th3": 0.82}, "mean_basin_volumes_Å3": {"Th": 27.3, "Ir": 28.7}}, "ground_state": {"method": "r²SCAN", "program": "our DFT code", "energy_above_hull_meV_per_atom": 0, "magnetic_order": "none"}, "run_times": {"this_property": ["Our DFT code, r²SCAN single point with Bader charges (20 atoms, 200 k-points): 34 s on 16 vCPUs (AMD EPYC)."]}}